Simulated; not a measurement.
{"step": "CHC(O)O* → CO2* + CH*", "face": "Rh(211)", "about": "Part of a network of reactions for the thermal atomic layer deposition of Rh on itself. The slab was cut from the crystal at rev-vdW-DF2's lattice (a = 3.811 Å), and is 8.4 Å thick, with its lowest 50% of atoms held. It has (111) terraces three atoms wide, between (100) steps. In rev-vdW-DF2's tests of this slab with Cl, CO and an adatom, a finer k-mesh than the energies' moved an energy of adsorption by up to 0.02 eV (1.3%), a wider cell (where the site was the same) by 0.006 eV (0.4%), and more held layers by 0.03 eV (1.7%), where the percentages are of those energies' mean size. The clean slab has no moment in rev-vdW-DF2, but r²SCAN+rVV10 has a magnetic state that is 2 meV an atom lower, which isn't used.", "method": "Plane-wave PAW DFT in our DFT code. rev-vdW-DF2 made the structures and vibrations, from starts that learned potentials proposed, and r²SCAN+rVV10, optB88-vdW and RPBE are single points on those structures. optB88-vdW is close kin to rev-vdW-DF2, so their agreement shows little, and RPBE has no dispersion, so it binds large fragments too weakly. A star marks what is adsorbed. Each fragment is alone in its cell on a clean face, where a film that grows is crowded and rough. Energies are electronic, with no zero-point energy unless they say so. The slab is Rh72, with its lowest 36 atoms held, in a cell of 1.07 nm² by 25 Å, with a dipole correction. Its k-mesh is 2×2 shifted for structures and 3×3 for energies, which are extrapolated from a Gaussian smearing of 0.2 eV. Each energy had a search for lower electronic states. rev-vdW-DF2's also tested for a magnet, and the other methods have spin only where it found one. Wavenumbers are with the slab held still, so by the reduced mass the stretch of a bond to one of its atoms is too low, by up to about half where that atom is much the lighter. Reactants and products are each at their lowest found, and apart, from runs that aren't among those timed here. Atoms count as bonded within 1.22 times the sum of their covalent radii plus 0.1 Å, and hollows of different stacking aren't told apart.", "search": "The learned potential PET-MAD began 18 scans and 40 guesses with the bonds half made, and refined the lowest, which it also tried at 24 other places. Another learned potential climbed from 32 copies of the lowest tops. DFT tried 2 of the lowest paths, and a lower one may exist. Moves between sites and conformers are taken to be faster than the step. One calculator jumped between all these structures, which is the likely cause of any warning on its trajectory's energy.", "known_errors": ["Against 15 barriers of small molecules on Ru, Rh, Ir and NiAl, derived from measurements (three are those of functionals that match molecular beams, one of them RPBE), the mean absolute error was 0.41 eV (46% of the mean size) in rev-vdW-DF2, 0.50 (55%) in r²SCAN+rVV10, 0.35 (39%) in optB88-vdW and 0.16 (18%) in RPBE. On average rev-vdW-DF2 put the 7 from the gas 0.56 eV (77%) too low, the 5 splittings on the surface 0.29 eV (31%) too low and the 3 recombinations 0.28 eV (22%) too high. In rev-vdW-DF2, 29 differences between them of over 0.2 eV (0.87 on average) were 58% off, and 86% had the right sign. So rev-vdW-DF2 missed our pass mark (0.2 eV and 25%, with differences under 50% off and 85% right in sign). RPBE met it. Trends between faces are barely tested. No measured case had a halogen, a precursor or a large ligand, or was on Mo or a silicide.", "A random 162 steps were searched again on PET-MAD alone, about three times as hard and from another seed. In rev-vdW-DF2 its top was over 0.1 eV lower (about 14% of a typical barrier) in 24, and that much higher in 11. Only 10 of the lower ones were converged saddles that lead to the products, and those were at most 0.5 eV lower.", "As a test of the program alone, VASP made r²SCAN+rVV10 single points on the same structures for 1099 steps of smaller fragments without spin. Its barriers differed from our DFT code's by a mean 0.004 eV (0.6% of their mean size), and by at most 0.03."], "outcome": "The top is a saddle that was converged on DFT's forces, with a negative curvature along its mode. DFT relaxations from its two sides gave the structures before and after it. Those could stop at 0.05 eV/Å, so either may be a shelf and no true minimum.", "top_above_the_reactants_eV": {"rev-vdW-DF2": 0.69, "r²SCAN+rVV10": 0.69, "optB88-vdW": 0.79, "RPBE": 0.79, "range": "0.10 eV, 14% of their mean size (0.10 eV without RPBE)"}, "reaction_energy_eV": {"rev-vdW-DF2": -0.66, "r²SCAN+rVV10": -0.81, "optB88-vdW": -0.51, "RPBE": -0.49, "range": "0.32 eV, 52% of their mean size (0.30 eV without RPBE)", "signs": "agree"}, "rates": {"about": "By transition-state theory, at kT/h over the highest in free energy of the top and the two sides, with no tunnelling, diffusion or count of equivalent paths. Where two fragments meet, a constant is per site, and is to be multiplied by both coverages. The adsorbate's atoms vibrate harmonically on a rigid slab, with imaginary modes and those under 50 cm⁻¹ raised to that, which understates the entropy of what is loosely bound.", "°C": [200, 300, 400], "forward": {"rev-vdW-DF2_zero_point_change_to_the_top_eV": -0.08, "rev-vdW-DF2_prefactor_over_the_top_at_300_°C_per_s": "7.6e+12", "log10_rate_constant_per_s": {"rev-vdW-DF2": [6.4, 7.6, 8.4], "r²SCAN+rVV10": [6.3, 7.5, 8.4], "optB88-vdW": [5.2, 6.6, 7.6], "RPBE": [5.2, 6.6, 7.6], "range": [1.2, 1.0, 0.8], "range_without_RPBE": [1.2, 1.0, 0.8]}}, "backward": {"rev-vdW-DF2_zero_point_change_to_the_top_eV": 0.01, "rev-vdW-DF2_prefactor_over_the_top_at_300_°C_per_s": "7.9e+12", "log10_rate_constant_per_s": {"rev-vdW-DF2": [-1.6, 1.0, 2.8], "r²SCAN+rVV10": [-3.2, -0.4, 1.6], "optB88-vdW": [-1.0, 1.4, 3.1], "RPBE": [-0.8, 1.6, 3.3], "range": [2.4, 2.0, 1.7], "range_without_RPBE": [2.2, 1.8, 1.5]}}}, "in_rev-vdW-DF2": {"apart": {"CHC(O)O*": "C to 2 Rh; O to 1 Rh (×2)", "CH*": "C to 4 Rh", "CO2*": "O to 1 Rh; C to 3 Rh; O to 2 Rh"}, "along_the_path": {"before": {"eV_against_the_top_on_the_structures_mesh": -0.39, "parting_C1–C3_Å": 1.48, "bonded": "C to 2 Rh; C to 1 Rh; O to 1 Rh (×2)"}, "top": {"eV_against_the_top_on_the_structures_mesh": 0.0, "parting_C1–C3_Å": 1.78, "bonded": "C to 3 Rh; C to 1 Rh; O to 1 Rh (×2)"}, "after": {"eV_against_the_top_on_the_structures_mesh": -1.01, "parting_C1–C3_Å": 2.94, "bonded": "C to 3 Rh (×2); O to 2 Rh; O to 1 Rh"}}, "at_the_top": {"bonds_to_the_slab_Å": {"C1–Rh(s)": [1.96, 2.1, 2.12], "C3–Rh(s)": [2.15], "O4–Rh(s)": [2.06], "O5–Rh(s)": [2.12]}, "own_bonds_Å": {"C1–H2": 1.11, "C1–C3": 1.78, "C3–O4": 1.29, "C3–O5": 1.27}, "bader_charge_e": -0.9, "bader_charges_e": {"C1": -0.38, "H2": 0.11, "C3": 1.44, "O4": -1.03, "O5": -1.04}, "work_function_eV": {"clean": 5.15, "with_it": 5.32}, "d_band_centre_of_the_bonded_atoms_when_clean_eV": -1.82, "largest_move_of_a_slab_atom_Å": 0.14, "wavenumbers_cm-1": "503i 138 161 263 297 360 400 467 599 621 703 915 1075 1385 2914", "structure_Å": "C1 0.00 0.00 0.24; H2 -0.63 0.08 1.15; C3 1.04 -1.30 0.88; O4 0.36 -2.19 1.51; O5 2.24 -0.98 1.18; Rh(s) 0.71 -1.30 -1.25; Rh(s) -1.38 0.45 -1.31; Rh(s) 1.05 1.38 -0.67; Rh(s) -0.80 -3.10 0.07; Rh(s) 3.16 -0.39 -0.64"}}, "run_times": ["a search for a fragment's poses with the learned potential PET-MAD (77 atoms): 505 s on 16 vCPUs (AMD EPYC).", "a search for a step's saddles with the learned potential PET-MAD (77 atoms): 890 s on 16 vCPUs (AMD EPYC).", "rev-vdW-DF2 search for a saddle and its ends in our DFT code, with the learned potential PET-MAD choosing the steps (77 atoms): 634 s on 16 vCPUs (AMD EPYC).", "rev-vdW-DF2 relaxation of a slab in our DFT code (72 atoms): 34 s on 16 vCPUs (AMD EPYC).", "rev-vdW-DF2 single point on a slab in our DFT code, with a search for lower electronic states, 3 runs (72 to 77 atoms): 25 to 1,041 s each on 16 vCPUs (AMD EPYC, Intel Xeon).", "r²SCAN+rVV10 single point on a slab in our DFT code, with a search for lower electronic states, 2 runs (72 to 77 atoms): 122 to 262 s each on 16 vCPUs (AMD EPYC).", "optB88-vdW single point on a slab in our DFT code, with a search for lower electronic states, 2 runs (72 to 77 atoms): 38 to 88 s each on 16 vCPUs (AMD EPYC, Intel Xeon).", "RPBE single point on a slab in our DFT code, with a search for lower electronic states, 2 runs (72 to 77 atoms): 29 to 54 s each on 16 vCPUs (AMD EPYC).", "searches for saddles and their ends with a learned potential, and not DFT (77 atoms): 33 s on one shared H100.", "rev-vdW-DF2 force constants of an adsorbate by finite differences in our DFT code (77 atoms): 678 s on 16 vCPUs (AMD EPYC)."]}